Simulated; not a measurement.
{"formula": "Ga2Ge2O7", "space_group": "C2/m", "property": "surface energy and band edges", "of": {"face": "(1 0 0)", "termination": "half a plane of Ge2O4, with O at 1.01 Å beneath it as cut"}, "method": {"name": "r²SCAN on a slab", "program": "dft"}, "notes": ["The cut leaves half of one plane on each side, and a face that ends in a whole plane can have very different values.", "The slab is bare and stoichiometric. A learned potential (PET-OMat) chose its cut and starting positions, from which r²SCAN relaxed it.", "The remaining notes are on the crystal's structure and ground state.", "The gap in r²SCAN is typically 20 to 30% too narrow, by our tests."], "caution": "Some of these results are doubtful; see the notes after them.", "structure": {"cell": {"a": 6.114, "b": 8.454, "c": 4.888, "beta": 101.78}, "sites": [["Ga", "4g", 0, 0.309, 0], ["Ge", "4i", 0.2488, 0, 0.3944], ["O", "2c", 0, 0, 0.5], ["O", "4i", 0.4291, 0, 0.7354], ["O", "8j", 0.2362, 0.1771, 0.2017]], "relaxed_in": "r²SCAN", "starting_structure": "a calculated one from the Open Quantum Materials Database", "slab": {"atoms": 44, "thickness_A": 12.0, "surface_cell": {"a": 4.89, "b": 8.45, "gamma": 90.0}}}, "values": {"surface_energy_J_per_m2": null, "ionisation_energy_eV": null, "electron_affinity_eV": null}, "ground_state": {"method": "r²SCAN", "program": "dft", "energy_above_hull_meV_per_atom": 82, "magnetic_order": "none"}, "notes_on_the_results": {"notes": ["More than 3.5 Å below the face, neighbouring atoms move 0.5 Å against each other as the slab relaxes, so it may no longer be a piece of this crystal. So its figures are unreliable, and none is given as a value.", "The cut breaks 9.7 Ga–O (2.06 Å) and 9.7 Ge–O (1.80 to 2.19 Å) bonds per nm², for the two new faces together.", "The remaining notes are on the crystal's structure and ground state.", "Another structure of this formula, one built by analogy in space group C2/c, lies 47 meV per atom below the crystal."], "on_the_method": {"known_error": "None applies, since it gives no value."}}, "run_times": {"this_property": ["The learned potential PET-OMat, first guess at the structure, which DFT may not use (11 atoms): 14 s on 4 vCPUs (Intel Xeon).", "The learned potential PET-OMat, screening and relaxations of candidate slabs, 3 runs (at most 128 atoms): from 1.7 min (1 face) to 18 min (14 faces) on 16 vCPUs (AMD EPYC), summing to 21 min.", "r²SCAN relaxation in a fixed cell, 6 runs (cell with vacuum): from 9 s (33 atoms, 12 k-points, 6 steps) to 33 s (55 atoms, 16 k-points, 8 steps) on 16 vCPUs (AMD EPYC), summing to 2.0 min.", "r²SCAN single point, 6 runs (cell with vacuum): from 10 s to 21 s (both of those: 33 atoms, 20 k-points) on 16 vCPUs, summing to 96 s.", "r²SCAN single point, 5 runs: from 8 s (11 atoms, 135 k-points) to 16 s (33 atoms, 9 k-points, cell with vacuum) on 4 vCPUs (AMD EPYC), summing to 54 s.", "r²SCAN single point with band energies, 2 runs (55 atoms, 20 k-points, cell with vacuum): 34 s (bands at 38 k-points) and 46 s (bands at 29 k-points) on 16 vCPUs.", "r²SCAN single point with band energies, 2 runs (11 atoms, bands at 1 k-point): 5 s (48 k-points) and 5 s (75 k-points) on 4 vCPUs (AMD EPYC).", "HSE06 single point with band energies (11 atoms, 48 k-points, bands at 4 k-points): 11 s on 16 vCPUs (AMD EPYC).", "HSE06 single point, 2 runs (33 atoms, cell with vacuum): 22 s (6 k-points) and 54 s (9 k-points) on 16 vCPUs.", "Together these used 7.5 vCPU-hours.", "These runs were for 4 cuts of its faces together."]}}